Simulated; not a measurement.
{"material": "amorphous La₂O₃", "defect": "Mg in place of La", "method": "These results are calculated by density functional theory, in the hybrid HSE06 unless a key names another functional. The film is modelled by 6 periodic cells, with no surface, which were chosen from 9 for a low energy and a wide gap. First the learned potential PET-MAD-S 1.6 quenched them from the melt at about 400 K/ps, with springs to keep hot anions from pairing. r²SCAN then aged each by keeping whichever of over 100 local disturbances lowered it, and r²SCAN+rVV10 relaxed it to zero stress. Plain r²SCAN then relaxed its atoms once more. Each site is a random La atom of a cell. The film only relaxes about the defect, and isn't melted or annealed with it, so an impurity that was there during growth may be bonded otherwise. Our plane-wave PAW DFT code relaxed each charge at fixed volume and spin, first in r²SCAN (500 eV) from distorted starts and from the neighbouring charges' structures, and then in HSE06 (450 eV) from the best of those, at Γ. Spin–orbit coupling and zero-point motion are left out. Charged cells have Kumagai and Oba's correction, and vertical levels that of Gake et al., both in our own code, with the film's dielectric constants from perturbation theory in r²SCAN, at Γ in one to three of its cells.", "known_error": "In our tests, mostly on vacancies, H and main-group guests in oxides and nitrides, a site's thermodynamic level in HSE06 moved by 0.05 eV in VASP at the same structures (root mean square), by 0.2 in a cell four times as large, and by 0.2 with 60% more starts, which moved a mean of six sites by 0.1. Most hardly moved, and a few by 1 eV or more. Those starts moved HSE06's vertical levels by 0.4 eV, and formation energies in both HSE06 and r²SCAN by 0.2, apart from two sites in Si₃N₄. Where we compared them, HSE06's gaps of such cells lay from about 1.5 eV under measured ones (SiO₂ and AlN) to about 1 over (Nb₂O₅), so whether a level near an edge is in a real film's gap isn't settled.", "check_against_measurements": "In HSE06, eleven vertical levels in amorphous oxides were 0.9 eV from measured absorption, photoemission and detrapping energies (root mean square), which misses our bar of 0.6, though an absorption also has the attraction that these leave out. The error in a change was 1.2 eV, against 2.1 for predicting none. HSE06's thermodynamic levels in two silicate glasses failed against redox potentials in melts: under 80% of pairs were in order, and changes were worse than predicting none. A melt compensates each charge and these cells don't, and the errors follow the defect's charge, by about 1 eV for each unit.", "definitions": "A level is the Fermi level at which two relaxed charges are equal in energy, whatever barrier lies between them. A vertical level keeps the atoms of its first charge, and has no attraction between electron and hole. Each method's edges are its own highest filled and lowest empty levels of the same cell with nothing added. They can be tail states, and they and the film's own traps can lie on the miscoordinated atoms that a fast quench leaves. U is the level at which a charge gains an electron less that at which it loses one. It is given only at sites where every carrier is on or beside the defect, and the spin on the Mg changes in both steps with no bond between anions made or broken, so its mean needn't be the difference of the mean levels. A carrier counts as spread if under about half of it lies in a sphere of 15 atoms' volume. So small a cell can't hold a shallow, hydrogen-like state. A state with no unpaired electron is spin-restricted. Each method has its own state of each charge, which is the lowest that it found, except that one with a spread carrier has to be 0.7 eV lower to count, and one with a carrier trapped elsewhere 0.5 eV. Charges that weren't tried can be lower, as the film itself can trap further carriers. A bond is any contact within 0.45 Å of the covalent radii's sum that no third atom bridges at over 80°. Formation energies have the Fermi level at the method's own valence edge, and exchange atoms with hcp Mg and double hcp La. They leave out what the glass itself gained, where undoing the defect shows a gain. If the Mg held all the change, its formal valence would be the charge plus 3. An atom's spin or share is that in its Voronoi cell.", "charges_tried": ["0", "−1"], "site": "1 of 6", "place_angstrom": [8.06, 4.83, 2.61], "bonds_of_the_La_that_was_there_in_r2scan": "O at 2.44, O at 2.45, O at 2.47, O at 2.50, O at 2.52, O at 2.59, O at 2.81 Å", "the_host_cells_atoms_by_number_of_bonds_in_r2scan": {"La": {"5": 2, "6": 22, "7": 17, "8": 1}, "O": {"3": 2, "4": 44, "5": 15, "6": 2}}, "structure_before_relaxing_made_from_the_r2scan_host": {"lattice_angstrom": [[12.027, 0.23, 0.23], [0.225, 12.414, -0.317], [0.245, -0.328, 12.133]], "positions_angstrom": {"La1": [8.21, 11.82, 6.51], "La2": [6.06, 0.1, 10.28], "La3": [2.31, 11.12, 9.7], "La4": [4.23, 10.18, 3.52], "La5": [5.82, 3.58, 11.82], "La6": [10.24, 11.91, 10.28], "La7": [2.68, 5.59, 10.48], "La8": [1.64, 2.22, 10.28], "La9": [10.46, 7.85, 5.32], "La10": [8.44, 8.94, 8.68], "La11": [3.69, 0.41, 1.14], "La12": [8.68, 6.9, 11.78], "La13": [6.08, 7.59, 5.55], "La14": [1.89, 1.33, 4.78], "La15": [4.69, 2.47, 7.89], "La16": [1.86, 6.72, 3.96], "La17": [10.92, 2.04, 8.06], "La18": [7.89, 3.05, 5.91], "La19": [10.48, 9.98, 0.78], "La20": [12.02, 8.44, 9.94], "La21": [5.65, 0.74, 4.33], "La22": [10.21, 0.74, 4.25], "La23": [6.44, 10.21, 0.36], "La24": [6.69, 5.4, 8.74], "La25": [4.8, 11.11, 6.89], "La26": [12.77, 10.44, 3.64], "La27": [10.15, 3.08, 11.61], "La28": [5.02, 7.0, 1.94], "La29": [11.16, 4.2, 4.68], "La30": [8.05, 9.98, 3.64], "La31": [2.45, 8.18, 7.1], "La32": [12.13, 0.87, 1.32], "La33": [2.09, 3.74, 1.67], "La34": [11.43, 6.48, 1.63], "La35": [10.75, 5.68, 8.29], "La36": [7.64, 1.15, 1.41], "La37": [1.79, 4.49, 6.97], "La38": [4.96, 8.41, 9.93], "La39": [-0.36, 10.62, 6.63], "La40": [4.68, 4.27, 4.52], "La41": [2.13, 8.89, 0.52], "O42": [6.67, 15.31, 3.55], "O43": [10.18, 0.83, 12.66], "O44": [6.18, 3.08, 9.66], "O45": [8.02, 11.68, 11.45], "O46": [12.71, 5.19, 3.24], "O47": [3.74, 9.72, 8.36], "O48": [10.08, 10.51, 5.04], "O49": [8.19, 8.41, 5.53], "O50": [3.61, -0.27, 5.23], "O51": [4.93, 5.98, 10.16], "O52": [11.24, 11.61, 2.31], "O53": [4.13, 9.05, 5.65], "O54": [0.99, 9.72, 8.24], "O55": [7.79, 3.27, 0.75], "O56": [0.81, 8.76, 5.38], "O57": [8.37, 9.17, 1.33], "O58": [9.26, 3.05, 3.93], "O59": [9.66, 4.15, 6.99], "O60": [2.84, 3.67, 8.86], "O61": [6.36, 1.2, 6.61], "O62": [0.34, 0.31, 9.21], "O63": [3.15, 6.08, 5.79], "O64": [12.26, -0.14, 5.5], "O65": [0.18, 1.83, 3.12], "O66": [6.65, 5.93, 0.74], "O67": [6.82, 10.91, 8.23], "O68": [5.76, 1.3, 12.34], "O69": [12.46, 2.97, 6.36], "O70": [11.65, 3.73, 9.54], "O71": [9.92, 6.11, 3.69], "O72": [10.47, 8.05, 7.76], "O73": [12.19, 3.25, 0.33], "O74": [6.25, 5.93, 3.83], "O75": [5.4, -0.7, 2.39], "O76": [9.75, 11.13, 8.1], "O77": [3.37, 2.08, 2.91], "O78": [2.57, 8.07, 10.4], "O79": [2.37, 11.26, 1.96], "O80": [3.37, 2.91, 5.96], "O81": [1.17, 6.3, 8.57], "O82": [11.95, 6.03, 6.03], "O83": [6.0, 8.74, 3.21], "O84": [3.52, 5.35, 2.78], "O85": [7.18, 8.46, 10.69], "O86": [1.92, 6.2, 12.65], "O87": [3.96, 0.41, 8.9], "O88": [8.23, 12.45, 3.33], "O89": [9.57, 5.42, 0.74], "O90": [2.79, 8.46, 2.81], "O91": [9.47, 1.61, 9.86], "O92": [2.41, 12.83, 11.41], "O93": [6.44, 10.93, 5.06], "O94": [6.06, 4.38, 6.74], "O95": [6.32, 7.57, 7.95], "O96": [8.83, 6.16, 9.56], "O97": [11.71, 8.67, 2.54], "O98": [3.4, 3.55, 11.76], "O99": [4.47, 8.76, 0.38], "O100": [9.95, 9.49, 10.46], "O101": [0.57, 10.22, 11.31], "O102": [11.13, 7.52, 11.95], "O103": [4.73, -1.43, 11.38], "O104": [9.4, 1.2, 6.42], "Mg105": [8.06, 4.83, 2.61]}}, "gap_in_hse06_ev": 4.92, "gap_in_r2scan_ev": 3.86, "levels": [{"charges": "0/−1", "above_valence_edge_in_hse06_ev": 0.66, "below_conduction_edge_in_hse06_ev": 4.26, "above_valence_edge_in_r2scan_ev": 0.23, "notes_on_hse06": ["Here the spin changes on the atoms beside the Mg, and hardly on the Mg itself."]}], "vertical_levels": [{"from_charge": "0", "to_charge": "−1", "above_valence_edge_in_hse06_ev": 2.51, "below_conduction_edge_in_hse06_ev": 2.41}], "states_in_hse06": [{"charge": "0", "unpaired_electrons": 1, "carriers": "on or beside the defect", "lowest_of_the_charges_tried_at_fermi_levels": "below 0.66 eV", "formation_energy_in_r2scan_ev": 5.46, "bonds_of_the_added_Mg": "O at 1.97, O at 1.98, O at 2.02, O at 2.03 Å", "atoms_with_most_spin": [{"atom": "O58", "spin": 0.6, "from_the_added_atom_angstrom": 2.0, "bonds": "Mg at 2.03, La at 2.44, La at 2.62 Å"}, {"atom": "O42", "spin": 0.38, "from_the_added_atom_angstrom": 3.0, "bonds": "La at 2.39, La at 2.45, La at 2.48 Å"}], "other_minima": [{"uncorrected_energy_over_this_in_hse06_ev": -0.39, "unpaired_electrons": 1, "carriers": "some trapped elsewhere in the film"}, {"uncorrected_energy_over_this_in_hse06_ev": 0.19, "unpaired_electrons": 1}, {"uncorrected_energy_over_this_in_hse06_ev": 0.34, "unpaired_electrons": 1}, {"uncorrected_energy_over_this_in_hse06_ev": 0.47, "unpaired_electrons": 1}], "unpaired_electrons_tried_in_either_method": [1], "starts": {"HSE06": 5, "r²SCAN": 10}, "largest_force_ev_per_angstrom": 0.029, "relaxed_positions_of_atoms_that_moved_over_0.15_angstrom": {"La3": [2.52, 10.91, 9.83], "La6": [10.32, 12.16, 10.17], "La9": [10.57, 8.08, 5.7], "La10": [8.55, 9.2, 8.89], "La11": [3.56, 0.35, 1.08], "La12": [8.65, 6.79, 11.99], "La13": [6.23, 8.05, 5.88], "La14": [1.77, 1.52, 4.69], "La17": [10.84, 2.13, 7.93], "La19": [10.63, 10.12, 0.66], "La22": [10.21, 0.58, 4.3], "La24": [6.87, 5.21, 8.82], "La27": [10.09, 3.28, 11.49], "La28": [5.15, 7.03, 2.19], "La29": [10.93, 4.49, 4.68], "La32": [12.09, 1.29, 1.45], "La33": [2.08, 4.06, 1.52], "La34": [11.38, 6.66, 1.72], "La35": [10.67, 5.61, 8.46], "La38": [5.14, 8.24, 10.0], "La39": [-0.11, 10.9, 6.77], "La40": [4.73, 4.58, 4.8], "La41": [2.27, 8.77, 0.54], "O44": [6.09, 2.86, 9.66], "O47": [3.97, 9.63, 8.38], "O48": [10.34, 10.66, 4.91], "O49": [8.33, 8.91, 5.84], "O50": [3.63, -0.11, 5.14], "O51": [5.13, 5.79, 10.21], "O52": [11.39, 11.76, 2.22], "O53": [4.1, 9.2, 5.68], "O55": [7.77, 3.23, 0.58], "O57": [8.55, 9.33, 1.37], "O58": [8.64, 3.66, 3.71], "O59": [9.46, 4.25, 7.02], "O62": [0.13, 0.23, 8.88], "O63": [3.02, 6.12, 5.89], "O64": [12.37, -0.02, 5.5], "O65": [-0.39, 2.01, 3.3], "O66": [6.7, 5.76, 1.06], "O69": [12.31, 3.12, 6.25], "O71": [10.34, 6.79, 3.9], "O72": [10.35, 7.9, 8.17], "O73": [12.19, 3.35, 0.21], "O74": [5.97, 6.45, 4.37], "O77": [2.43, 1.9, 2.43], "O78": [2.81, 7.91, 10.34], "O79": [2.54, 11.01, 1.97], "O80": [3.3, 3.01, 5.87], "O82": [11.81, 6.01, 6.22], "O83": [6.16, 9.03, 2.88], "O85": [7.38, 8.46, 10.8], "O86": [1.87, 6.04, 12.58], "O89": [9.58, 5.37, 1.03], "O90": [3.0, 8.31, 2.85], "O91": [9.46, 1.79, 9.77], "O92": [2.21, 12.73, 11.33], "O94": [6.02, 4.21, 6.89], "O95": [6.58, 7.43, 8.1], "O96": [8.9, 5.37, 10.11], "O97": [12.11, 8.89, 2.13], "O99": [4.68, 8.59, 0.35], "O100": [10.23, 9.82, 10.46], "O101": [0.94, 9.82, 11.32], "O102": [10.92, 7.47, 11.88], "Mg105": [8.04, 4.58, 1.99]}}, {"charge": "−1", "unpaired_electrons": 0, "lowest_of_the_charges_tried_at_fermi_levels": "above 0.66 eV", "formation_energy_in_r2scan_ev": 5.69, "correction_included_in_hse06_ev": 0.23, "bonds_of_the_added_Mg": "O at 1.98, O at 1.98, O at 1.99, O at 2.04 Å", "unpaired_electrons_tried_in_either_method": [0], "starts": {"HSE06": 2, "r²SCAN": 9}, "largest_force_ev_per_angstrom": 0.029, "relaxed_positions_of_atoms_that_moved_over_0.15_angstrom": {"La3": [2.67, 10.84, 9.85], "La6": [10.38, 12.22, 10.21], "La7": [2.82, 5.47, 10.4], "La8": [1.45, 2.02, 10.11], "La9": [10.6, 8.02, 5.78], "La10": [8.58, 9.32, 9.05], "La12": [8.62, 6.77, 12.1], "La13": [6.26, 7.96, 5.89], "La14": [1.72, 1.47, 4.73], "La15": [4.55, 2.41, 7.88], "La16": [1.7, 6.74, 3.9], "La17": [10.55, 2.26, 7.97], "La18": [7.69, 3.23, 5.7], "La19": [10.66, 10.1, 0.64], "La20": [12.2, 8.41, 9.99], "La22": [10.19, 0.57, 4.33], "La23": [6.41, 10.12, 0.5], "La24": [6.96, 5.07, 8.75], "La27": [10.07, 3.29, 11.61], "La28": [5.12, 6.97, 2.23], "La29": [10.99, 4.43, 4.55], "La32": [12.13, 1.21, 1.46], "La33": [2.16, 3.96, 1.49], "La34": [11.52, 6.64, 1.58], "La35": [10.52, 5.69, 8.62], "La36": [7.63, 1.05, 1.29], "La37": [1.46, 4.44, 7.07], "La38": [5.21, 8.11, 9.95], "La39": [-0.14, 10.94, 6.79], "La40": [4.51, 4.54, 4.85], "La41": [2.33, 8.77, 0.5], "O42": [6.19, 15.29, 3.73], "O44": [6.08, 2.73, 9.66], "O45": [7.98, 11.66, 11.3], "O47": [4.06, 9.52, 8.36], "O48": [10.13, 10.78, 5.13], "O49": [8.37, 8.47, 5.38], "O51": [5.17, 5.73, 10.17], "O54": [1.19, 9.74, 8.24], "O57": [8.58, 9.32, 1.37], "O58": [8.83, 4.02, 3.88], "O59": [9.0, 4.28, 7.45], "O60": [2.69, 3.54, 8.86], "O61": [6.16, 1.04, 6.65], "O62": [0.03, 0.37, 8.86], "O63": [2.72, 6.08, 5.86], "O65": [-0.36, 1.93, 3.28], "O66": [6.74, 5.74, 1.16], "O69": [12.14, 3.02, 6.26], "O71": [11.02, 6.97, 3.87], "O72": [10.34, 8.01, 8.25], "O73": [12.19, 3.28, 0.18], "O74": [5.84, 6.38, 4.42], "O76": [9.82, 11.34, 8.06], "O77": [2.45, 1.83, 2.47], "O78": [2.85, 7.89, 10.31], "O79": [2.55, 11.0, 1.96], "O80": [3.1, 2.97, 5.97], "O82": [11.46, 5.85, 6.43], "O83": [6.15, 9.0, 2.85], "O85": [7.42, 8.44, 10.83], "O86": [1.92, 6.02, 12.53], "O87": [3.84, 0.28, 8.91], "O89": [9.62, 5.4, 1.13], "O90": [2.96, 8.32, 2.86], "O91": [9.35, 1.82, 9.91], "O92": [2.24, 12.71, 11.31], "O93": [6.48, 10.78, 5.12], "O94": [5.87, 4.2, 6.89], "O95": [6.71, 7.36, 8.11], "O96": [8.83, 5.26, 10.33], "O97": [12.21, 8.9, 1.98], "O98": [3.59, 3.59, 11.7], "O99": [4.73, 8.51, 0.33], "O100": [10.31, 9.89, 10.48], "O101": [1.01, 9.83, 11.31], "O102": [10.91, 7.44, 11.8], "O104": [9.15, 1.44, 6.26], "Mg105": [8.1, 4.59, 2.13]}}]}